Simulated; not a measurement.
{"series": "Steps on Ti(0001)", "what_changes": "the step's direction", "about": "These values are gathered from the members' own records, and the series may have further members that aren't given here. A pair of members is compared in the methods that have both. The methods disagree on it if two put it in opposite orders, each by more than any stated margin, and it's otherwise too close to tell if one is within that margin. Signs are counted likewise. A percentage is null where the mean size is within the margin. Agreement between methods doesn't show that they're right.", "quantities": [{"quantity": "the step's energy with the widest terraces calculated, in meV/Å", "methods_and_checks": ["Single points in VASP on PBEsol's structures, each stretched to the method's own bulk lattice, at 0 K and with no reconstruction. The slabs are about 18 Å thick, with 0.3 eV of smearing. The method missed our check against eight measured ratios of step energies, with a median error of 14% in r²SCAN+rVV10."], "members": [{"member": "the close-packed steps (A and B in turn)", "note": "Of the (01-14) face: In r²SCAN+rVV10, spin lowered most clean stepped slabs of this surface. Its trial failed here, so that method's values may not be of its lowest state. Of the (01-16) face: In r²SCAN+rVV10, spin lowers the thinner slab by 119 meV for each period of step, so that method's values, which are without spin, aren't of its lowest state. The other methods weren't tried with spin. Of the (01-19) face: In r²SCAN+rVV10, spin lowers the thinner slab by 250 meV for each period of step, so that method's values, which are without spin, aren't of its lowest state. The other methods weren't tried with spin. Of the (0 1 -1 11) face: In r²SCAN+rVV10, spin lowers the thinner slab by 343 meV for each period of step, so that method's values, which are without spin, aren't of its lowest state. The other methods weren't tried with spin. Of the (11-24) face: In r²SCAN+rVV10, spin lowers the thinner slab by 142 meV for each period of step, so that method's values, which are without spin, aren't of its lowest state. The other methods weren't tried with spin. Of the (11-27) face: In r²SCAN+rVV10, spin lowered most clean stepped slabs of this surface. Its trial failed here, so that method's values may not be of its lowest state. Of the (11-29) face: In r²SCAN+rVV10, spin lowers the thinner slab by 187 meV for each period of step, so that method's values, which are without spin, aren't of its lowest state. The other methods weren't tried with spin. Of the (1 1 -2 11) face: In r²SCAN+rVV10, spin lowers the thinner slab by 255 meV for each period of step, so that method's values, which are without spin, aren't of its lowest state. The other methods weren't tried with spin.", "PBEsol": 79.5, "RPBE": 65.8, "LDA": 84.8}, {"member": "the open step along [1-100]", "note": "Of the (01-14) face: In r²SCAN+rVV10, spin lowered most clean stepped slabs of this surface. Its trial failed here, so that method's values may not be of its lowest state. Of the (01-16) face: In r²SCAN+rVV10, spin lowers the thinner slab by 119 meV for each period of step, so that method's values, which are without spin, aren't of its lowest state. The other methods weren't tried with spin. Of the (01-19) face: In r²SCAN+rVV10, spin lowers the thinner slab by 250 meV for each period of step, so that method's values, which are without spin, aren't of its lowest state. The other methods weren't tried with spin. Of the (0 1 -1 11) face: In r²SCAN+rVV10, spin lowers the thinner slab by 343 meV for each period of step, so that method's values, which are without spin, aren't of its lowest state. The other methods weren't tried with spin. Of the (11-24) face: In r²SCAN+rVV10, spin lowers the thinner slab by 142 meV for each period of step, so that method's values, which are without spin, aren't of its lowest state. The other methods weren't tried with spin. Of the (11-27) face: In r²SCAN+rVV10, spin lowered most clean stepped slabs of this surface. Its trial failed here, so that method's values may not be of its lowest state. Of the (11-29) face: In r²SCAN+rVV10, spin lowers the thinner slab by 187 meV for each period of step, so that method's values, which are without spin, aren't of its lowest state. The other methods weren't tried with spin. Of the (1 1 -2 11) face: In r²SCAN+rVV10, spin lowers the thinner slab by 255 meV for each period of step, so that method's values, which are without spin, aren't of its lowest state. The other methods weren't tried with spin.", "PBEsol": 97.6, "RPBE": 81.0, "LDA": 104.2}]}]}